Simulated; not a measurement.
{"material": "amorphous B₅₉N₄₁ at 3.486 g/cm³", "nominal_atomic_percent": {"B": 59.0, "N": 41.0}, "how_its_cells_were_made": "Learned potentials (NEPs) cooled 6 melts of about 100 atoms (starting temperature 5100 to 6100 K) at 710 to 850 K/ps, at the stated density. Of several coolings of each, the amorphous one of lowest energy was annealed by the learned potential PET-MAD. The amorphous ones were 3 from NEP89. VASP, in r²SCAN+rVV10 without spin, then relaxed each glass's atoms at 0 K. Springs hindered gas molecules from forming while it was hot. The density is an input. So fast a quench leaves far more dangling bonds than a real film has, and the composition may really crystallise or unmix.", "cell": "Number 2 of 3. One cell's values scatter about the glass's.", "atoms_in_the_cell": {"B": 59, "N": 41}, "structure": {"method": "A learned potential's quench, last relaxed in r²SCAN+rVV10 by our DFT code.", "cubic_cell_side_angstrom": 8.327, "positions_angstrom": {"B": [[1.24, 3.7, 3.39], [6.95, 0.52, 4.08], [4.31, 8.24, 7.48], [5.08, 5.74, 2.57], [2.85, 2.94, 4.81], [5.74, 3.94, 1.12], [7.65, 0.4, 0.6], [4.3, 7.92, 3.45], [6.7, 4.03, 4.56], [4.27, 4.82, 4.7], [2.83, 1.21, 2.47], [3.85, 2.7, 7.17], [1.01, 1.32, 4.47], [0.52, 3.21, 5.84], [1.52, 5.46, 1.48], [0.37, 3.29, 8.29], [5.95, 6.67, 4.63], [3.35, 2.52, 0.42], [7.38, 2.64, 5.35], [0.86, 1.04, 7.16], [1.82, 7.46, 3.34], [8.22, 2.72, 1.45], [7.47, 4.61, 2.95], [7.32, 5.65, 4.49], [1.09, 4.57, 7.64], [6.51, 4.76, 8.21], [5.11, 5.97, 6.76], [2.83, 5.85, 3.32], [3.53, 3.71, 2.51], [7.23, 5.97, 1.78], [4.46, 5.02, 0.46], [4.76, 1.55, 3.81], [2.58, 6.4, 7.59], [2.24, 3.24, 7.69], [4.91, 0.41, 5.04], [7.68, 5.46, 6.11], [6.55, 1.87, 7.54], [6.68, 7.32, 2.46], [6.86, 7.89, 6.67], [1.71, 2.95, 1.02], [0.53, 5.88, 3.5], [5.4, 0.87, 1.73], [4.97, 2.22, 5.34], [0.19, 7.18, 4.23], [5.75, 2.19, 0.66], [5.88, 6.97, 0.45], [1.82, 5.19, 5.44], [0.89, 7.41, 5.75], [4.74, 1.43, 8.04], [5.54, 3.72, 6.38], [3.49, 7.27, 1.32], [3.36, 4.24, 6.85], [7.21, 2.44, 3.57], [1.75, 0.35, 0.16], [3.43, 6.97, 5.42], [2.81, 0.83, 5.95], [0.13, 6.65, 8.24], [0.36, 0.32, 2.28], [7.0, 3.14, 0.32]], "N": [[0.65, 4.65, 6.22], [6.26, 4.93, 6.81], [4.67, 6.27, 1.21], [7.73, 7.98, 3.25], [3.84, 5.42, 7.52], [2.35, 6.56, 2.1], [4.18, 3.66, 1.15], [3.48, 2.11, 5.86], [3.55, 2.37, 3.37], [6.17, 2.38, 6.24], [1.41, 5.76, 0.01], [6.25, 8.11, 5.22], [3.87, 8.25, 6.01], [5.46, 6.99, 3.29], [2.17, 6.51, 6.1], [7.51, 0.74, 7.44], [4.71, 6.1, 5.36], [3.02, 7.69, 8.26], [0.53, 7.84, 0.81], [0.2, 5.53, 2.17], [3.97, 4.96, 3.24], [3.99, 0.21, 2.14], [3.1, 7.17, 4.03], [8.07, 1.37, 1.58], [1.44, 2.76, 4.58], [8.06, 6.9, 6.72], [2.06, 3.89, 2.1], [6.03, 1.51, 3.11], [3.06, 4.32, 5.43], [6.33, 8.15, 1.23], [0.99, 2.49, 7.11], [5.26, 3.77, 4.91], [7.87, 1.52, 4.52], [1.61, 5.11, 3.98], [7.11, 6.01, 0.37], [1.41, 0.55, 5.77], [6.17, 4.73, 2.28], [2.37, 1.59, 1.12], [8.15, 3.33, 2.83], [1.58, 0.59, 3.17], [5.53, 7.29, 7.39]]}}, "density": {"method": "It's an input.", "g_per_cm3": 3.49}, "pressure": {"method": "The static pressure at that density, in r²SCAN+rVV10 by our DFT code.", "known_error": "It was within 1.5 GPa of VASP's in 19 films. It depends on the quench, and isn't a prediction of a deposited film's stress.", "caution": "Some of these results are doubtful; see the notes after them.", "gpa": 39.5, "notes_on_the_results": {"caution": ["At this density the quenched network is strongly compressed, so the values below aren't those of a film that is free of stress."]}}, "thermal_conductivity": {"method": "Calculated by the harmonic theory of Allen and Feldman, in r²SCAN+rVV10 without spin, by our plane-wave PAW DFT code. That relaxed the cell's atoms again at its volume, to 0.003 eV/Å, and found its force constants by perturbation theory, at 500 eV and the k-point (¼, ¼, ¼). They were interpolated to 4×4×4 wavevectors, with the long-ranged forces of the Born charges. A mode's diffusivity sums its couplings to the others by the heat flux, and we gave that sum's delta function a Gaussian's standard deviation of 2.8 meV, which is four spacings of the lower half of the modes. The modes have Bose–Einstein statistics, and the structure is frozen at every temperature. Anharmonicity, the long free paths of sound waves, any electrons' heat and a film's interfaces are left out.", "known_error": "It failed its check, and can read far too low. For 17 films of silicon nitride, silicon and carbon at room temperature, it gave a median 0.7 of the measured value, and 0.4 to 1.0 for eight in ten. It told them apart no better than one constant does. Hydrogenated silicon came out at a third of the measured value, and a bulk diamond-like carbon at under a tenth. Three carbon films read 0.8 to 1.5 at room temperature, and 0.4 to 0.9 at 100 K.", "cautions": ["Some of these results are doubtful; see the notes after them."], "at_300_k_w_per_m_k": 2.73, "along_x_y_and_z_at_300_k_w_per_m_k": [2.75, 2.62, 2.82], "by_temperature_w_per_m_k": {"100 K": 0.537, "150 K": 1.11, "200 K": 1.71, "250 K": 2.26, "300 K": 2.73, "400 K": 3.44, "500 K": 3.91, "600 K": 4.22}, "notes_on_the_results": {"cautions": ["In this cell, halving or doubling the Gaussian changes the value at 300 K by 19%.", "In this cell, halving or doubling the Gaussian changes the value at 100 K by 55%."]}}, "dielectric_response": {"method": "Perturbation theory in r²SCAN+rVV10 by our DFT code, on a shifted 2×2×2 mesh, with the ions' part from the harmonic modes at Γ. One soft mode can dominate that part in a cell.", "known_error": "These weren't checked against measurements, and defect levels in a quenched cell's gap can inflate them. In 16 cells the electronic constant was a median 7% above that of a method in VASP, and the static one 11%.", "electronic_dielectric_constant": 6.91, "static_dielectric_constant": 10.2, "mean_born_charges_e": {"B": 1.47, "N": -2.11}}, "notes_on_the_results": {"remarks": ["3 of the 6 melts ended with crystallites or stacked layers, and are left out."]}, "run_times": ["r²SCAN+rVV10 relaxation, perturbation theory with a field and Allen–Feldman sums in our DFT code (100 atoms): 303 s on 16 vCPUs (AMD EPYC)."]}